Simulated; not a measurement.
{"material": "amorphous SiO₂/largely crystalline HfO₂ with an oxide layer of 75% La and 25% Tc", "family": "dipole layers between amorphous silica and largely crystalline hafnia", "design": {"dopant": "La", "codopant": "Tc", "share": 25}, "added_cations_1e14_per_cm2": {"La": 5.44, "Tc": 1.81}, "method": "Learned potentials made this structure. NEP89 quenched the two films, and PET-MAD relaxed them, and then, with every mass set to 25 u, melted the middle of the stack at 5000 K, held it at 3200 K for 4.5 ps, cooled it to 1400 K in 9 ps and then to 100 K, and relaxed it. r²SCAN at 500 eV (PAW, Γ point, dipole correction) then relaxed it for up to 12 steps, towards 0.12 eV/Å. Atoms tagged 0 stayed where the potentials put them, and those tagged 2 moved as one body. The undoped stacks' and crystalline oxides' values were calculated beforehand in the DFT code, with the same PAW files. A threshold shift is the vacuum step of a blank, which is the same stack with a layer of HfO₂, less this stack's. In trials with Tc alone, no chain of bonds joined the silica to the hafnia in 8 of 11 cells. The shift of such a cell is that of two separate faces with the oxide between them, and not of a bonded gate stack.", "check_against_measurements": "This method missed its check: for six elements, differences between mean shifts were 0.32 V off, where 0.25 was allowed and predicting no change gives 0.44. That supports a large change's direction, and not its size. The other quantities are unchecked. No measured shift was compared for Tc.", "limits": "There is no silicon channel, gate metal or fixed charge, and the layer was put at the interface by hand. The potentials have no explicit long-range electrostatics. PET-MAD's energies favour large dipoles more than r²SCAN's do, so it probably exaggerates differences between layers. The slab's free faces can set its gap. The melt's height is fixed by an assumed volume for each oxide, which the added thickness mostly repeats.", "note": "This is one small glass. Its step scatters from glass to glass by 0.6 to 1.2 V, depending on the layer, so only the mean of many is a prediction. A state's shares are as the DFT code divides it among the atoms, and another division would give other shares.", "zero_of_the_shifts": "The blank only adds HfO₂ to HfO₂, which should shift nothing, yet its vacuum step lies 0.26 ± 0.05 V from that of the stack with no layer, for an unknown cause. So the zero of these shifts is unsure by about that much, and those from the blank were mostly more negative than the measured ones.", "threshold_shift_of_all_cells_V": {"mean": -0.511, "standard_error": 0.071, "cells": 113, "mean_from_the_stack_with_no_layer": -0.247}, "left_out_of_the_mean_because": "the gap was under 0.2 eV", "r2SCAN": {"vacuum_step_hafnia_less_silica_eV": -0.269, "slab_gap_eV": 0.073, "highest_filled_state_shares": {"O": 0.95, "Si": 0.0, "Hf": 0.04, "Tc": 0.0, "La": 0.01}, "lowest_empty_state_shares": {"O": 0.5, "Si": 0.01, "Hf": 0.0, "Tc": 0.48, "La": 0.01}, "threshold_shift_V": -1.654, "largest_force_left_eV_per_angstrom": 0.545, "dopants": {"La": {"effective_coordination_number": 4.7, "oxygen_bond_angstrom": 2.367, "share_of_its_oxygens_on_Si": 0.35, "share_of_its_oxygens_on_Hf": 0.69}, "Tc": {"effective_coordination_number": 4.01, "oxygen_bond_angstrom": 1.73, "share_of_its_oxygens_on_Si": 0.44, "share_of_its_oxygens_on_Hf": 0.0}}, "Si_O_Si_bridges": 41, "oxygens_on_one_Si": 14, "O_O_bonds": 0}, "structure_from_the_learned_potentials": {"cell_angstrom": [10.5, 10.5, 30.0], "elements": "O O O O O Si O Si O O O O Si O Si O Si O Si O O O O Si O Si Si Si O Si O O O Si O Si Si O Si Si O O Si O O Si O Si O O O O O O O Si Si O O O O Si O O O O O O Si O O Si O O O O Hf O Hf Hf Hf Hf O O O O O O O Hf O O O O O O Hf O Hf Hf O O O O O O Hf O O O O Hf O Hf O O O Hf O Hf O O O O Hf O O O O O Hf Hf Hf O O Hf Hf O O Hf O Hf Hf Hf O Tc La O O La O O O O La O La La Tc O O La O O O O O O", "tags": "111010001010100110011111111010010001111111010010001100111010000001000010112111222221212221211121221211112122112121212222221122122212111112112112111111111111111111111111", "positions_angstrom": [[3.501, 2.202, 9.633], [2.608, 7.881, 9.978], [5.243, 4.324, 11.83], [7.817, 4.798, 7.937], [10.454, 4.93, 12.514], [1.522, 1.25, 6.186], [5.402, 3.393, 7.68], [4.64, 0.647, 6.318], [6.054, 10.25, 12.795], [2.52, 8.545, 5.366], [4.088, 4.858, 9.651], [1.077, 5.396, 6.667], [4.146, 0.762, 9.266], [9.558, 6.74, 7.898], [8.636, 4.002, 6.781], [9.492, 1.14, 9.475], [3.638, 7.683, 11.237], [3.071, 0.876, 6.072], [10.462, 2.067, 8.54], [5.132, 7.68, 10.567], [0.284, 4.828, 15.297], [7.501, 6.825, 9.53], [1.927, 1.199, 11.545], [6.346, 4.452, 12.974], [7.818, 4.51, 12.32], [9.447, 10.113, 13.704], [6.408, 0.006, 11.273], [1.106, 8.886, 6.084], [6.062, 3.224, 13.995], [4.436, 5.568, 5.685], [0.708, 10.421, 5.624], [0.893, 2.878, 9.645], [4.964, 9.688, 5.684], [10.241, 6.297, 6.479], [1.336, 2.779, 5.581], [8.601, 3.073, 17.478], [3.819, 4.742, 11.215], [7.367, 1.304, 11.023], [2.154, 2.429, 10.574], [8.985, 1.31, 11.034], [3.406, 6.174, 11.808], [9.329, 5.083, 10.138], [2.011, 4.146, 6.213], [8.8, 8.605, 13.395], [1.316, 8.785, 7.71], [4.153, 4.334, 8.165], [9.49, 2.767, 11.516], [5.995, 3.208, 6.156], [0.04, 7.7, 5.701], [4.352, 5.691, 7.306], [8.463, 0.181, 14.857], [7.436, 9.556, 19.405], [7.597, 3.036, 6.05], [9.241, 5.176, 5.812], [2.896, 10.271, 9.132], [9.231, 4.334, 11.569], [6.745, 7.705, 10.643], [9.753, 3.099, 7.522], [9.447, 0.286, 12.195], [5.626, 4.54, 5.291], [3.855, 8.33, 7.605], [4.02, 8.399, 5.976], [4.667, 7.1, 5.239], [5.421, 1.825, 5.552], [1.115, 1.322, 7.732], [5.027, 0.279, 10.502], [2.792, 3.655, 7.566], [5.012, 0.698, 7.902], [2.661, 8.774, 8.628], [3.067, 4.83, 5.171], [2.59, 3.732, 11.507], [8.626, 5.834, 8.867], [3.464, 9.772, 18.41], [0.585, 1.605, 19.7], [2.307, 2.078, 24.827], [6.136, 5.685, 14.051], [4.077, 10.084, 20.434], [5.962, 5.96, 21.213], [7.557, 8.476, 24.4], [2.305, 5.889, 23.305], [0.557, 8.477, 24.403], [0.557, 3.225, 24.402], [7.557, 7.002, 23.012], [9.349, 0.472, 21.264], [0.556, 9.727, 22.818], [5.008, 2.582, 16.48], [0.557, 1.754, 23.013], [5.808, 7.331, 24.826], [0.557, 4.477, 22.82], [4.088, 0.882, 17.258], [9.305, 9.77, 24.774], [0.446, 10.006, 14.231], [0.817, 4.682, 19.69], [2.306, 6.181, 21.24], [9.306, 2.078, 24.826], [8.995, 3.206, 20.984], [4.057, 8.475, 24.404], [7.556, 1.753, 23.012], [4.236, 2.94, 20.731], [5.806, 5.889, 23.304], [1.28, 2.711, 13.969], [8.673, 6.251, 14.664], [6.203, 3.29, 20.864], [3.937, 0.212, 15.269], [2.306, 7.329, 24.829], [5.096, 8.332, 20.488], [5.806, 0.64, 23.302], [9.306, 7.329, 24.828], [5.58, 0.634, 21.232], [3.363, 6.902, 18.596], [4.054, 4.475, 22.821], [0.475, 6.723, 20.306], [7.556, 9.726, 22.817], [5.866, 4.158, 15.844], [4.055, 9.725, 22.819], [2.415, 7.944, 16.088], [2.304, 9.77, 24.777], [2.306, 0.64, 23.303], [0.557, 7.004, 23.014], [9.307, 0.641, 23.301], [5.806, 2.08, 24.827], [5.806, 4.521, 24.779], [7.201, 9.249, 10.575], [9.268, 5.875, 21.229], [7.556, 3.225, 24.403], [4.057, 1.753, 23.014], [2.561, 5.19, 14.017], [4.056, 7.002, 23.016], [7.554, 4.476, 22.82], [2.304, 4.52, 24.78], [0.465, 10.029, 20.548], [9.307, 5.89, 23.304], [7.536, 7.996, 20.605], [7.759, 3.592, 16.2], [6.614, 8.169, 15.032], [1.986, 8.367, 17.996], [4.116, 6.516, 20.412], [9.306, 4.519, 24.776], [2.388, 2.91, 21.385], [0.461, 1.415, 17.794], [5.807, 9.771, 24.776], [0.503, 3.267, 20.982], [7.63, 4.731, 20.524], [4.057, 3.225, 24.404], [6.088, 0.061, 16.967], [1.061, 4.387, 13.885], [2.455, 0.081, 13.446], [1.712, 8.433, 20.139], [0.394, 9.89, 18.216], [7.558, 1.449, 20.198], [9.624, 8.347, 20.567], [0.69, 6.82, 18.297], [10.212, 3.285, 17.371], [7.124, 7.079, 12.118], [6.202, 0.888, 14.733], [3.964, 4.558, 19.589], [2.33, 4.914, 17.896], [8.009, 9.567, 17.283], [7.632, 7.287, 13.892], [3.418, 8.568, 12.56], [8.684, 1.384, 17.706], [4.055, 7.287, 14.885], [2.321, 0.227, 21.198], [4.444, 5.468, 16.28], [7.586, 6.597, 19.322], [4.267, 1.533, 19.279], [2.247, 1.796, 17.116], [7.799, 3.677, 18.739]]}, "structure_after_r2SCAN": {"cell_angstrom": [10.5, 10.5, 30.0], "elements": "O O O O O Si O Si O O O O Si O Si O Si O Si O O O O Si O Si Si Si O Si O O O Si O Si Si O Si Si O O Si O O Si O Si O O O O O O O Si Si O O O O Si O O O O O O Si O O Si O O O O Hf O Hf Hf Hf Hf O O O O O O O Hf O O O O O O Hf O Hf Hf O O O O O O Hf O O O O Hf O Hf O O O Hf O Hf O O O O Hf O O O O O Hf Hf Hf O O Hf Hf O O Hf O Hf Hf Hf O Tc La O O La O O O O La O La La Tc O O La O O O O O O", "tags": "111010001010100110011111111010010001111111010010001100111010000001000010112111222221212221211121221211112122112121212222221122122212111112112112111111111111111111111111", "positions_angstrom": [[3.485, 2.215, 9.629], [2.664, 7.845, 9.95], [5.2, 4.262, 11.798], [7.817, 4.798, 7.937], [10.419, 5.055, 12.483], [1.522, 1.25, 6.186], [5.402, 3.393, 7.68], [4.64, 0.647, 6.318], [6.32, 10.23, 12.741], [2.52, 8.545, 5.366], [4.074, 4.876, 9.64], [1.077, 5.396, 6.667], [4.149, 0.782, 9.277], [9.558, 6.74, 7.898], [8.636, 4.002, 6.781], [9.537, 1.128, 9.497], [3.704, 7.672, 11.197], [3.071, 0.876, 6.072], [10.462, 2.067, 8.54], [5.229, 7.637, 10.609], [0.332, 5.197, 15.235], [7.484, 6.867, 9.395], [1.867, 1.252, 11.527], [6.297, 4.591, 12.931], [7.766, 4.51, 12.245], [9.593, 10.199, 13.717], [6.479, 0.061, 11.209], [1.106, 8.886, 6.084], [5.956, 3.57, 14.11], [4.436, 5.568, 5.685], [0.708, 10.421, 5.624], [0.881, 2.924, 9.608], [4.964, 9.688, 5.684], [10.241, 6.297, 6.479], [1.336, 2.779, 5.581], [8.73, 3.09, 16.856], [3.795, 4.744, 11.202], [7.41, 1.387, 10.978], [2.123, 2.461, 10.551], [9.028, 1.353, 11.044], [3.43, 6.188, 11.809], [9.315, 5.106, 10.136], [2.011, 4.146, 6.213], [9.097, 8.574, 13.534], [1.316, 8.785, 7.71], [4.153, 4.334, 8.165], [9.54, 2.8, 11.549], [5.995, 3.208, 6.156], [0.04, 7.7, 5.701], [4.352, 5.691, 7.306], [8.561, 0.122, 14.866], [7.473, 9.741, 19.205], [7.597, 3.036, 6.05], [9.241, 5.176, 5.812], [2.921, 10.257, 9.16], [9.214, 4.361, 11.568], [6.825, 7.8, 10.506], [9.753, 3.099, 7.522], [9.44, 0.28, 12.188], [5.626, 4.54, 5.291], [3.855, 8.33, 7.605], [4.02, 8.399, 5.976], [4.667, 7.1, 5.239], [5.421, 1.825, 5.552], [1.115, 1.322, 7.732], [5.048, 0.362, 10.532], [2.792, 3.655, 7.566], [5.012, 0.698, 7.902], [2.661, 8.774, 8.628], [3.067, 4.83, 5.171], [2.524, 3.781, 11.474], [8.626, 5.834, 8.867], [3.502, 9.859, 17.995], [0.758, 1.722, 19.099], [2.352, 2.238, 24.304], [6.176, 6.08, 13.629], [4.088, 10.215, 20.001], [6.113, 6.197, 20.643], [7.602, 8.636, 23.877], [2.35, 6.05, 22.782], [0.601, 8.637, 23.88], [0.602, 3.385, 23.879], [7.602, 7.163, 22.489], [9.511, 0.825, 20.742], [0.601, 9.887, 22.295], [5.284, 2.654, 16.594], [0.602, 1.914, 22.49], [5.852, 7.491, 24.303], [0.602, 4.637, 22.297], [4.145, 0.959, 16.907], [9.349, 9.93, 24.251], [0.568, 10.27, 14.274], [0.781, 4.806, 19.302], [2.369, 6.338, 20.712], [9.35, 2.238, 24.303], [9.002, 3.493, 20.08], [4.102, 8.636, 23.881], [7.6, 1.913, 22.489], [4.315, 3.014, 20.33], [5.851, 6.049, 22.781], [1.026, 2.864, 14.073], [8.615, 6.161, 14.494], [6.282, 3.544, 20.108], [4.187, 0.669, 14.857], [2.351, 7.489, 24.306], [5.073, 8.471, 19.998], [5.85, 0.8, 22.779], [9.351, 7.489, 24.305], [5.562, 0.903, 20.733], [3.408, 6.996, 18.057], [4.099, 4.635, 22.298], [0.522, 6.87, 19.855], [7.601, 9.886, 22.294], [6.143, 4.215, 16.095], [4.099, 9.886, 22.296], [2.536, 8.342, 15.582], [2.349, 9.931, 24.254], [2.35, 0.8, 22.78], [0.602, 7.164, 22.49], [9.351, 0.801, 22.778], [5.851, 2.24, 24.304], [5.85, 4.681, 24.256], [7.19, 9.355, 10.347], [9.144, 6.177, 20.667], [7.601, 3.385, 23.88], [4.101, 1.913, 22.491], [2.608, 5.118, 13.97], [4.101, 7.162, 22.493], [7.599, 4.636, 22.296], [2.348, 4.68, 24.256], [0.525, 10.172, 20.036], [9.352, 6.05, 22.781], [7.642, 8.038, 20.245], [7.975, 3.188, 15.429], [6.809, 8.203, 14.891], [2.034, 8.474, 17.531], [4.17, 6.645, 19.879], [9.351, 4.679, 24.253], [2.422, 3.15, 20.829], [0.502, 1.418, 17.223], [5.852, 9.931, 24.253], [0.517, 3.254, 20.474], [7.661, 4.955, 19.783], [4.101, 3.385, 23.881], [6.101, 0.041, 16.65], [1.019, 4.524, 13.873], [2.619, 0.096, 13.36], [1.786, 8.576, 19.663], [0.4, 9.934, 17.747], [7.588, 1.575, 19.708], [9.711, 8.541, 20.093], [0.757, 6.927, 17.848], [10.33, 3.328, 16.838], [7.571, 7.267, 11.9], [6.475, 1.192, 14.607], [4.023, 4.667, 19.147], [2.313, 4.903, 17.577], [7.967, 9.346, 17.134], [7.77, 7.377, 13.722], [3.538, 8.603, 12.479], [8.709, 1.521, 17.454], [4.148, 7.241, 14.661], [2.341, 0.404, 20.718], [4.653, 5.515, 16.036], [7.634, 6.992, 18.62], [4.16, 1.653, 18.872], [2.297, 1.822, 16.591], [7.727, 4.163, 17.706]]}, "run_times": ["melt and quench of 2 cells with the learned potential PET-MAD, 64 runs (168 atoms): 2,134 to 11,784 s each on 4 vCPUs (AMD EPYC, Intel Xeon).", "r²SCAN relaxation, 128 runs (168 atoms): 155 to 1,141 s each on 16 vCPUs (AMD EPYC, Intel Xeon).", "HSE06 single point, 4 runs (168 atoms): 984 to 2,833 s each on 16 vCPUs (AMD EPYC, Intel Xeon)."]}